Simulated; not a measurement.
{"material": "amorphous Zn₈₀Sn₂₀ oxide", "nominal_atomic_percent": {"O": 54.55, "Sn": 9.09, "Zn": 36.36}, "how_its_cells_were_made": "The learned potential PET-MAD-S 1.6 cooled 6 melts of about 99 atoms (starting temperature 3000 to 3600 K) at 70 to 220 K/ps, with its pressure corrected to DFT's, to 45% of their starting temperature, and then to 300 K in a few ps. VASP, in r²SCAN+rVV10 without spin, then relaxed each glass's atoms and volume at 0 K. Springs kept the hot anions from pairing. So fast a quench leaves more disorder than a real glass has, and the composition may really crystallise or unmix.", "cell": "Number 6 of 6. One cell's values scatter about the glass's.", "atoms_in_the_cell": {"O": 54, "Sn": 9, "Zn": 36}, "structure": {"method": "A learned potential's quench, last relaxed in r²SCAN+rVV10 by our DFT code.", "cubic_cell_side_angstrom": 10.63, "positions_angstrom": {"O": [[4.01, 2.73, 1.36], [8.67, 9.91, 6.68], [3.14, 4.72, 10.47], [6.02, 2.98, 9.4], [2.9, 0.87, 6.62], [6.35, 4.68, 4.11], [7.89, 1.89, 5.29], [7.1, 8.34, 0.65], [0.54, 1.96, 0.09], [8.34, 2.9, 0.63], [0.52, 6.02, 4.24], [6.11, 5.09, 1.29], [4.91, 3.57, 6.21], [5.38, 6.85, 5.65], [2.47, 4.66, 6.02], [4.19, 7.99, 0.07], [9.02, 4.52, 2.83], [1.94, 7.64, 1.83], [10.34, 8.67, 3.6], [5.16, 10.07, 1.84], [2.76, 2.43, 4.37], [7.96, 0.38, 10.3], [6.81, 8.37, 8.37], [2.74, 7.31, 5.22], [1.82, 2.92, 8.06], [3.56, 4.83, 3.42], [7.34, 7.03, 3.02], [4.76, 7.74, 2.96], [4.93, 0.12, 9.79], [9.51, 6.84, 1.38], [10.45, 9.81, 0.76], [6.26, 2.09, 2.89], [8.01, 5.67, 9.67], [0.1, 4.58, 10.58], [0.38, 0.64, 5.36], [4.09, 8.9, 6.96], [3.05, 9.64, 3.83], [0.45, 8.39, 6.61], [10.31, 5.43, 7.66], [2.59, 10.61, 1.1], [6.01, 0.52, 7.36], [2.16, 6.6, 8.4], [6.12, 9.53, 4.72], [5.2, 5.76, 8.73], [10.6, 0.33, 8.62], [1.18, 3.77, 2.45], [7.37, 4.83, 6.92], [9.73, 1.65, 2.63], [7.92, 10.31, 2.77], [8.8, 6.87, 5.23], [10.52, 3.48, 5.46], [2.41, 9.87, 8.91], [10.0, 7.99, 9.56], [8.7, 2.57, 8.17]], "Sn": [[3.45, 8.93, 1.83], [6.6, 8.82, 2.59], [9.34, 6.54, 3.33], [4.06, 10.6, 7.95], [1.23, 0.09, 10.27], [4.36, 8.45, 4.97], [1.47, 4.18, 4.37], [10.11, 3.39, 1.5], [3.64, 6.45, 9.63]], "Zn": [[7.08, 6.11, 5.3], [8.67, 9.16, 10.46], [7.83, 3.8, 9.57], [4.13, 5.43, 5.42], [9.76, 1.99, 4.52], [1.5, 3.49, 9.84], [5.8, 8.91, 9.94], [5.64, 4.09, 7.86], [7.2, 3.86, 2.53], [9.21, 4.04, 6.88], [9.93, 6.03, 9.52], [6.67, 3.35, 5.44], [1.51, 7.75, 3.81], [2.23, 0.57, 4.62], [9.96, 10.31, 2.58], [5.27, 5.84, 2.9], [9.44, 1.57, 9.69], [9.98, 9.14, 8.02], [1.5, 4.87, 7.65], [4.4, 2.84, 3.31], [2.8, 4.38, 1.67], [7.71, 1.23, 1.53], [0.35, 7.87, 0.78], [3.2, 2.78, 6.43], [10.06, 9.52, 5.33], [10.44, 6.63, 6.16], [5.09, 3.86, 0.2], [8.15, 1.09, 7.04], [0.95, 1.28, 7.19], [2.27, 8.06, 7.09], [6.54, 1.11, 9.21], [4.33, 0.95, 0.88], [6.81, 0.7, 4.18], [6.99, 6.49, 8.22], [7.57, 6.39, 0.81], [6.79, 9.32, 6.72]]}}, "density": {"method": "The volume that VASP's r²SCAN+rVV10 gave after the learned potential's quench.", "known_error": "It was 4% from the measured density (root mean square) in 45 oxide glasses and dense films.", "g_per_cm3": 5.93}, "thermal_conductivity": {"method": "Calculated by the harmonic theory of Allen and Feldman, in r²SCAN+rVV10 without spin, by our plane-wave PAW DFT code. That relaxed the cell's atoms again at its volume, to 0.003 eV/Å, and found its force constants by perturbation theory, at 500 eV and Γ. They were interpolated to 4×4×4 wavevectors, with the long-ranged forces of the Born charges. A mode's diffusivity sums its couplings to the others by the heat flux, and we gave that sum's delta function a Gaussian's standard deviation of 0.95 meV, which is four spacings of the lower half of the modes. The modes have Bose–Einstein statistics, and the structure is frozen at every temperature. Anharmonicity, the long free paths of sound waves, any electrons' heat and a film's interfaces are left out.", "known_error": "It usually reads low, and it failed its check on films. For about 55 bulk oxide glasses at room temperature, it gave a median 0.8 of the measured value, and 0.65 to 1.1 for eight in ten. About a quarter of those were measured as diffusivities, which we multiplied by our own heat capacities. For 19 oxide and nitride films the median was 0.8 too, but that range was 0.5 to 1.6, and it predicted the changes between one laboratory's films no better than assuming none. In–Zn and In–Ga–Zn oxides read 0.45 to 0.75, and no oxide of Hf or Zr could be checked. Other temperatures are nearly unchecked, and the cold values can be much lower still, as Si₃N₄'s was at 100 K.", "at_300_k_w_per_m_k": 0.793, "along_x_y_and_z_at_300_k_w_per_m_k": [0.783, 0.782, 0.815], "by_temperature_w_per_m_k": {"100 K": 0.475, "150 K": 0.608, "200 K": 0.695, "250 K": 0.754, "300 K": 0.793, "400 K": 0.841, "500 K": 0.867, "600 K": 0.881}}, "dielectric_response": {"method": "Perturbation theory in r²SCAN+rVV10 by our DFT code, on a shifted 2×2×2 mesh, with the ions' part from the harmonic modes at Γ. One soft mode can dominate that part in a cell.", "known_error": "These weren't themselves checked against measurements. In 356 oxide cells both constants were a median 2% above those of a method in VASP, whose static constant erred by about 25% against measured oxides. That one was 1.6 to 1.8 times too high for five of nine films with much La or Zr, and only 0.4 to 0.6 of the four highest measured constants, those of Nb₂O₅, SrTa₂O₆, LaLuO₃ and a bismuth borate.", "electronic_dielectric_constant": 4.37, "static_dielectric_constant": 14.8, "mean_born_charges_e": {"O": -2.07, "Sn": 3.92, "Zn": 2.13}}, "notes_on_the_results": {"remarks": ["2 of the 6 melts showed Bragg peaks at first, and ended amorphous only when cooled again, faster."]}, "run_times": ["r²SCAN+rVV10 relaxation, perturbation theory with a field and Allen–Feldman sums in our DFT code (99 atoms): 638 s on 16 vCPUs (AMD EPYC)."]}